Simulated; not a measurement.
{"formula": "Y5MgRh4", "space_group": "P4/mmm", "property": "orbital make-up of the electronic states", "method": {"name": "r²SCAN, with Löwdin's projections of the states", "program": "our DFT code", "known_error": "In our tests on 61 crystals, our DFT code and VASP agreed within 0.05 eV on a centre and 1 point on a share nine times in ten, but another choice of orbitals often changes a share by 10 to 60% of itself, and typically moves a centre by 0.1 eV, or by 0.3 for an early metal's d and 0.7 for a metal's p."}, "notes": ["Our DFT code projects the states on free atoms' orbitals, made orthogonal by Löwdin's method, and our own script averages over energy, so counts and shares are approximate.", "A shell's centre is the mean energy of the middle 80% of its filled states, over all its element's atoms, and its marks are the means around their 10% and 90% points. Its count includes its share of the bonds, so a formally empty shell has one too.", "Energies are from the Fermi level, and states are counted down to −12 eV, or −17 for Y 4d. A shell may have gaps between its marks, so its centre is a mean and needn't be a level. Weight in a distant band can pull a mark far out, and the centre too.", "Densities of states are of both spins, and are converged to about 5%, except beside narrow peaks and in dips. Those at the Fermi level are averaged over about 0.1 eV, so beside a steep edge they take in its tail.", "The rest of the states lies in shells that aren't named, such as most elements' outer s, or in no orbital, as between the atoms. Most metals' empty p shells aren't projected on, so their neighbours' counts and shares take in part of that weight.", "The d shell of Y is wide enough to take in part of the neighbours' states, so its weight in the filled states and at the Fermi level can be too high."], "values": {"filled_shells": {"Y 4d": {"electrons_per_atom": 2.1, "centre_eV": -2.29, "lower_mark_eV": -3.7, "upper_mark_eV": -0.5}, "Rh 4d": {"electrons_per_atom": 8.4, "centre_eV": -2.47, "lower_mark_eV": -3.4, "upper_mark_eV": -1.5}}, "states_at_the_fermi_level_per_eV_per_atom": 0.55, "mean_states_per_eV_per_atom_in_ranges_from_the_fermi_level": {"−1.5 to 0 eV": 0.52, "−0.3 to 0 eV": 0.45, "0 to 0.3 eV": 0.55, "0 to 1.5 eV": 0.71}, "shares_at_the_fermi_level_percent": {"Y 4d": 45, "Rh 4d": 34, "the rest": 21}, "states_at_the_fermi_level_per_eV_per_atom_of_its_element": {"Y 4d": 0.49, "Rh 4d": 0.47}}, "structure": {"cell": {"a": 3.454, "c": 18.034}, "sites": [["Y", "1a", 0, 0, 0], ["Y", "2g", 0, 0, 0.1872], ["Y", "2g", 0, 0, 0.3726], ["Mg", "1d", 0.5, 0.5, 0.5], ["Rh", "2h", 0.5, 0.5, 0.094], ["Rh", "2h", 0.5, 0.5, 0.2841]], "relaxed_in": "r²SCAN", "starting_structure": "a calculated one from the Alexandria database"}, "ground_state": {"method": "r²SCAN", "program": "our DFT code", "energy_above_hull_meV_per_atom": 36, "magnetic_order": "none"}, "notes_on_the_results": {"notes": ["Within 1.5 eV of the Fermi level the density of states, per eV and atom and averaged over about 0.1 eV, is highest (0.94) at +1.45 eV. Within 1.5 eV of the Fermi level it is lowest (0.42) at −0.75 eV."]}, "run_times": {"this_property": ["Our DFT code, r²SCAN single point with density of states (10 atoms, 300 k-points, 1,444-point k-mesh for the density of states): 19 s on 16 vCPUs (AMD EPYC)."]}}